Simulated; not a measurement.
{"material": "amorphous SiO₂/largely crystalline HfO₂ with an oxide layer of 50% W and 50% Zr, at 10.9×10¹⁴ cations/cm²", "family": "thinner and thicker dipole layers between amorphous silica and largely crystalline hafnia", "design": {"dopant": "Zr", "codopant": "W", "share": 50, "cations": 12}, "added_cations_1e14_per_cm2": {"W": 5.44, "Zr": 5.44}, "method": "Learned potentials made this structure. NEP89 quenched the two films, and PET-MAD relaxed them, and then, with every mass set to 25 u, melted the middle of the stack at 5000 K, held it at 3200 K for 4.5 ps, cooled it to 1400 K in 9 ps and then to 100 K, and relaxed it. r²SCAN at 500 eV (PAW, Γ point, dipole correction) then relaxed it for up to 12 steps, towards 0.12 eV/Å. Atoms tagged 0 stayed where the potentials put them, and those tagged 2 moved as one body. The undoped stacks' and crystalline oxides' values were calculated beforehand in the DFT code, with the same PAW files. A threshold shift is the vacuum step of a blank, which is the same stack with a layer of HfO₂, less this stack's. The blank's layer has as many cations as this one. What HSE06 adds to the blank is taken from a blank with eight. No cell was tested for whether bonds still join the silica to the hafnia.", "check_against_measurements": "At this dose the method failed its check. With La, Al and Y, mean shifts from the blank were 0.37 V off, where predicting no shift gives 0.29, though the three came out in the measured order. From the stack with no layer, which wasn't the check's zero, they were 0.20 V off. The measured values were interpolated or scaled from other doses, and the other elements and quantities are unchecked at this one. No measured shift was compared for W. No measured shift was compared for Zr.", "limits": "There is no silicon channel, gate metal or fixed charge, and the layer was put at the interface by hand. The potentials have no explicit long-range electrostatics. PET-MAD's energies favour large dipoles more than r²SCAN's do, so it probably exaggerates differences between layers. The slab's free faces can set its gap. The melt's height is fixed by an assumed volume for each oxide, which the added thickness mostly repeats.", "note": "This is one small glass. Its step scatters from glass to glass by 0.6 to 1.2 V, depending on the layer, so only the mean of many is a prediction. A state's shares are as the DFT code divides it among the atoms, and another division would give other shares.", "zero_of_the_shifts": "The blank only adds HfO₂ to HfO₂, which should shift nothing, yet its vacuum step lies 0.41 ± 0.05 V from that of the stack with no layer, for an unknown cause. So the zero of these shifts is unsure by about that much, and those from the blank were mostly more negative than the measured ones. This layer's mean shift is negative from the blank and positive from the stack with no layer, so the calculation doesn't show which way it moves a threshold.", "threshold_shift_of_all_cells_V": {"mean": -0.16, "standard_error": 0.068, "cells": 128, "mean_from_the_stack_with_no_layer": 0.25}, "r2SCAN": {"vacuum_step_hafnia_less_silica_eV": -1.692, "slab_gap_eV": 2.58, "highest_filled_state_shares": {"Si": 0.01, "O": 0.96, "Hf": 0.02, "W": 0.01, "Zr": 0.01}, "lowest_empty_state_shares": {"Si": 0.0, "O": 0.37, "Hf": 0.05, "W": 0.57, "Zr": 0.0}, "threshold_shift_V": -0.151, "largest_force_left_eV_per_angstrom": 0.056, "dopants": {"W": {"effective_coordination_number": 4.65, "oxygen_bond_angstrom": 1.839, "share_of_its_oxygens_on_Si": 0.14, "share_of_its_oxygens_on_Hf": 0.41}, "Zr": {"effective_coordination_number": 5.37, "oxygen_bond_angstrom": 2.09, "share_of_its_oxygens_on_Si": 0.29, "share_of_its_oxygens_on_Hf": 0.39}}, "Si_O_Si_bridges": 42, "oxygens_on_one_Si": 12, "O_O_bonds": 0}, "structure_from_the_learned_potentials": {"cell_angstrom": [10.5, 10.5, 32.0], "elements": "Si O O O O Si O Si O O O O O O O O Si O O O O Si Si O Si Si Si Si O O O O O O O O O Si O O O Si Si O O O Si O Si Si Si Si O O Si O O O O O O O Si Si O O Si Si O Si O O Hf O O O Hf O O Hf O Hf Hf Hf O O O Hf Hf Hf O O O O O O O O O O O Hf O Hf Hf O O O Hf Hf O Hf O Hf O O O O O Hf Hf O O O O O Hf O O O O Hf Hf O Hf O O O O O O O Hf Hf W O O Zr O Zr O O Zr O W O W O O W O O O Zr W O O W O O O O O O O Zr O O O O O Zr O O O O", "tags": "111110011001101000000000011101110111111111001001100110110110101100000001212111111121211212121212122122221121111111212222212221112212211122221222111111111111111111111111111111111111111111", "positions_angstrom": [[2.788, 0.603, 11.21], [6.673, 2.311, 13.292], [9.146, 8.556, 12.806], [2.631, 10.383, 12.661], [4.196, 0.16, 10.546], [8.188, 0.898, 6.951], [1.486, 5.811, 5.302], [6.282, 2.898, 14.739], [1.839, 4.889, 12.141], [5.612, 6.841, 7.299], [10.018, 4.666, 8.562], [0.209, 3.148, 11.412], [8.748, 3.793, 13.752], [2.063, 1.444, 7.922], [8.943, 8.915, 10.34], [3.98, 1.221, 5.974], [5.26, 0.381, 6.544], [0.76, 6.857, 7.618], [5.217, 0.581, 8.145], [10.128, 4.132, 6.055], [8.543, 2.496, 7.278], [6.962, 6.324, 8.098], [1.515, 7.2, 6.212], [6.756, 0.891, 6.139], [4.861, 9.972, 9.253], [1.467, 6.266, 11.343], [10.01, 1.7, 11.178], [8.572, 8.919, 14.247], [9.312, 0.175, 5.977], [3.741, 4.386, 13.864], [7.54, 4.187, 11.436], [2.416, 7.444, 11.914], [3.102, 7.544, 6.425], [10.403, 6.779, 11.402], [5.443, 5.506, 12.022], [4.868, 2.318, 15.276], [6.285, 9.406, 9.851], [1.652, 3.283, 12.12], [1.745, 0.02, 10.106], [10.217, 1.393, 9.584], [6.471, 5.611, 9.49], [5.054, 5.286, 13.592], [1.259, 4.335, 6.016], [4.125, 8.691, 8.56], [1.691, 5.834, 9.799], [7.865, 5.227, 7.232], [2.407, 1.551, 6.292], [7.74, 6.809, 11.449], [7.91, 3.071, 12.531], [0.943, 5.465, 8.439], [9.067, 4.085, 7.311], [7.762, 9.154, 9.245], [6.977, 8.691, 14.293], [0.387, 9.993, 7.842], [9.08, 7.724, 11.447], [2.734, 4.422, 16.538], [1.448, 0.438, 5.596], [0.13, 0.727, 12.315], [5.021, 4.566, 18.243], [7.754, 7.709, 8.53], [2.678, 2.248, 11.342], [8.077, 10.421, 8.296], [6.783, 5.554, 11.083], [5.582, 8.139, 14.858], [0.643, 8.482, 5.659], [5.111, 9.277, 6.22], [0.287, 9.986, 6.218], [4.492, 8.036, 7.103], [2.027, 2.975, 5.558], [0.948, 0.635, 8.843], [1.867, 4.512, 7.519], [1.648, 2.658, 13.65], [8.515, 9.797, 25.159], [8.938, 0.955, 21.261], [4.634, 9.79, 26.645], [8.891, 2.906, 22.965], [0.021, 1.253, 22.477], [1.856, 1.039, 21.4], [2.761, 6.309, 18.759], [10.111, 4.204, 19.3], [5.901, 6.271, 22.717], [5.032, 8.259, 22.593], [0.68, 1.036, 26.256], [2.329, 9.569, 21.191], [7.4, 1.048, 24.876], [9.144, 8.48, 20.693], [6.151, 2.671, 22.723], [5.932, 1.043, 26.27], [7.362, 6.228, 21.29], [3.272, 6.281, 25.165], [3.571, 2.824, 22.978], [1.825, 9.783, 26.684], [8.9, 4.738, 21.03], [4.634, 6.285, 26.647], [3.506, 9.734, 23.074], [1.827, 6.281, 26.684], [0.799, 7.295, 17.072], [7.08, 6.297, 26.698], [1.83, 2.782, 26.683], [8.746, 6.405, 22.901], [4.684, 4.541, 24.682], [0.683, 8.034, 26.26], [4.681, 1.038, 24.684], [0.682, 4.534, 26.259], [2.258, 2.991, 21.168], [8.513, 8.449, 17.924], [4.638, 2.793, 26.639], [2.098, 6.819, 14.606], [4.901, 0.882, 19.298], [10.121, 8.068, 22.549], [10.122, 6.212, 19.077], [4.811, 1.07, 22.426], [0.242, 9.874, 17.402], [10.219, 4.545, 22.595], [9.927, 1.048, 24.672], [0.74, 9.746, 22.579], [9.932, 8.042, 24.677], [4.685, 8.033, 24.687], [9.885, 9.797, 26.63], [5.931, 4.543, 26.272], [8.518, 6.297, 25.165], [6.388, 4.472, 21.007], [7.403, 8.045, 24.879], [7.08, 2.794, 26.692], [7.077, 9.795, 26.689], [8.708, 9.532, 23.074], [4.984, 4.385, 22.54], [6.107, 9.983, 22.866], [2.154, 1.033, 24.868], [9.886, 6.292, 26.638], [0.922, 6.333, 22.986], [8.516, 2.798, 25.161], [3.27, 9.784, 25.166], [1.671, 9.422, 19.282], [7.627, 9.875, 21.452], [3.406, 6.139, 23.112], [9.929, 4.545, 24.676], [2.158, 8.032, 24.875], [7.402, 4.55, 24.881], [2.154, 4.533, 24.87], [10.083, 2.276, 15.293], [9.888, 2.793, 26.632], [5.933, 8.041, 26.274], [3.27, 2.785, 25.161], [0.514, 7.155, 15.375], [5.952, 7.764, 16.458], [9.073, 10.376, 14.655], [0.376, 0.66, 14.292], [6.565, 8.128, 21.21], [2.761, 8.565, 13.549], [3.515, 7.704, 21.208], [1.088, 7.684, 20.972], [7.692, 2.756, 21.267], [1.022, 3.021, 22.933], [2.312, 6.296, 21.643], [7.44, 2.714, 15.889], [1.99, 10.34, 17.35], [1.108, 4.976, 20.976], [3.519, 4.859, 21.06], [6.812, 8.04, 18.058], [0.996, 9.021, 14.566], [6.168, 4.523, 14.504], [2.004, 1.038, 15.831], [6.846, 3.629, 17.759], [9.304, 3.905, 15.648], [4.974, 6.795, 14.185], [8.471, 1.879, 11.589], [3.224, 4.729, 18.245], [2.129, 3.558, 19.075], [6.485, 1.03, 20.786], [4.177, 2.235, 20.627], [2.91, 9.007, 16.824], [5.969, 1.934, 18.046], [9.251, 7.78, 15.217], [4.274, 10.141, 20.837], [3.025, 2.988, 15.088], [6.042, 9.465, 18.764], [0.138, 2.769, 20.64], [8.191, 3.29, 19.162], [6.834, 6.607, 19.117], [4.405, 9.166, 14.57], [10.456, 8.141, 18.974], [8.058, 4.929, 16.587], [10.184, 3.732, 17.31], [10.427, 5.364, 15.169], [3.138, 0.911, 18.342]]}, "structure_after_r2SCAN": {"cell_angstrom": [10.5, 10.5, 32.0], "elements": "Si O O O O Si O Si O O O O O O O O Si O O O O Si Si O Si Si Si Si O O O O O O O O O Si O O O Si Si O O O Si O Si Si Si Si O O Si O O O O O O O Si Si O O Si Si O Si O O Hf O O O Hf O O Hf O Hf Hf Hf O O O Hf Hf Hf O O O O O O O O O O O Hf O Hf Hf O O O Hf Hf O Hf O Hf O O O O O Hf Hf O O O O O Hf O O O O Hf Hf O Hf O O O O O O O Hf Hf W O O Zr O Zr O O Zr O W O W O O W O O O Zr W O O W O O O O O O O Zr O O O O O Zr O O O O", "tags": "111110011001101000000000011101110111111111001001100110110110101100000001212111111121211212121212122122221121111111212222212221112212211122221222111111111111111111111111111111111111111111", "positions_angstrom": [[2.786, 0.651, 11.177], [6.67, 2.373, 13.273], [9.265, 8.505, 12.795], [2.608, 10.473, 12.642], [4.195, 0.182, 10.536], [8.188, 0.898, 6.951], [1.486, 5.811, 5.302], [6.289, 2.983, 14.713], [1.837, 4.935, 12.108], [5.612, 6.841, 7.299], [10.018, 4.666, 8.562], [0.2, 3.202, 11.35], [8.766, 3.855, 13.673], [2.063, 1.444, 7.922], [8.939, 8.95, 10.336], [3.98, 1.221, 5.974], [5.26, 0.381, 6.544], [0.76, 6.857, 7.618], [5.217, 0.581, 8.145], [10.128, 4.132, 6.055], [8.543, 2.496, 7.278], [6.962, 6.324, 8.098], [1.515, 7.2, 6.212], [6.756, 0.891, 6.139], [4.861, 9.972, 9.253], [1.494, 6.303, 11.288], [9.995, 1.754, 11.13], [8.584, 8.992, 14.156], [9.312, 0.175, 5.977], [3.75, 4.461, 13.796], [7.498, 4.22, 11.403], [2.427, 7.498, 11.858], [3.102, 7.544, 6.425], [10.427, 6.788, 11.297], [5.45, 5.625, 12.007], [4.871, 2.427, 15.268], [6.28, 9.402, 9.857], [1.646, 3.333, 12.052], [1.738, 0.024, 10.105], [10.217, 1.419, 9.55], [6.455, 5.636, 9.484], [5.059, 5.37, 13.564], [1.259, 4.335, 6.016], [4.125, 8.691, 8.56], [1.749, 5.833, 9.765], [7.865, 5.227, 7.232], [2.407, 1.551, 6.292], [7.771, 6.836, 11.429], [7.898, 3.113, 12.484], [0.943, 5.465, 8.439], [9.067, 4.085, 7.311], [7.756, 9.157, 9.239], [6.991, 8.729, 14.104], [0.387, 9.993, 7.842], [9.117, 7.735, 11.404], [2.718, 4.577, 16.417], [1.448, 0.438, 5.596], [0.114, 0.79, 12.269], [5.03, 4.773, 18.098], [7.754, 7.709, 8.53], [2.669, 2.296, 11.272], [8.077, 10.421, 8.296], [6.783, 5.608, 11.066], [5.607, 8.244, 14.75], [0.643, 8.482, 5.659], [5.111, 9.277, 6.22], [0.287, 9.986, 6.218], [4.492, 8.036, 7.103], [2.027, 2.975, 5.558], [0.948, 0.635, 8.843], [1.867, 4.512, 7.519], [1.643, 2.718, 13.582], [8.61, 10.11, 25.043], [8.999, 1.247, 21.168], [4.73, 10.103, 26.53], [8.972, 3.2, 22.868], [0.086, 1.562, 22.366], [1.891, 1.334, 21.247], [2.796, 6.532, 18.616], [10.141, 4.47, 19.201], [5.992, 6.566, 22.606], [5.096, 8.552, 22.464], [0.776, 1.349, 26.14], [2.387, 9.867, 21.086], [7.495, 1.361, 24.76], [9.216, 8.794, 20.572], [6.231, 2.968, 22.616], [6.027, 1.356, 26.154], [7.426, 6.511, 21.177], [3.368, 6.594, 25.049], [3.658, 3.118, 22.865], [1.921, 10.096, 26.568], [8.946, 5.022, 20.94], [4.73, 6.598, 26.531], [3.579, 10.045, 22.956], [1.922, 6.594, 26.568], [0.814, 7.423, 16.993], [7.175, 6.61, 26.582], [1.925, 3.095, 26.567], [8.837, 6.714, 22.779], [4.78, 4.854, 24.566], [0.778, 8.347, 26.145], [4.776, 1.351, 24.568], [0.777, 4.847, 26.144], [2.337, 3.273, 21.078], [8.536, 8.709, 17.849], [4.733, 3.106, 26.523], [2.084, 6.931, 14.539], [4.954, 1.132, 19.186], [10.182, 8.374, 22.436], [10.095, 6.474, 18.999], [4.895, 1.365, 22.313], [0.301, 10.026, 17.284], [10.295, 4.82, 22.475], [10.023, 1.361, 24.556], [0.813, 10.046, 22.471], [10.027, 8.355, 24.561], [4.78, 8.346, 24.571], [9.98, 10.11, 26.514], [6.027, 4.856, 26.156], [8.613, 6.61, 25.049], [6.444, 4.76, 20.892], [7.498, 8.358, 24.764], [7.176, 3.108, 26.576], [7.173, 10.108, 26.573], [8.778, 9.827, 22.956], [5.069, 4.687, 22.428], [6.18, 10.272, 22.752], [2.249, 1.346, 24.752], [9.981, 6.605, 26.522], [1.018, 6.626, 22.882], [8.611, 3.111, 25.045], [3.366, 10.097, 25.051], [1.728, 9.702, 19.174], [7.691, 10.167, 21.335], [3.51, 6.486, 22.991], [10.025, 4.858, 24.56], [2.254, 8.345, 24.759], [7.498, 4.863, 24.765], [2.25, 4.846, 24.754], [10.106, 2.375, 15.263], [9.983, 3.106, 26.516], [6.029, 8.354, 26.158], [3.366, 3.098, 25.046], [0.494, 7.281, 15.304], [6.009, 7.986, 16.361], [9.041, 10.476, 14.515], [0.373, 0.749, 14.238], [6.634, 8.418, 21.096], [2.758, 8.638, 13.48], [3.574, 8.002, 21.077], [1.145, 7.969, 20.861], [7.762, 3.035, 21.164], [1.117, 3.312, 22.848], [2.379, 6.588, 21.537], [7.478, 2.847, 15.838], [2.058, 10.492, 17.27], [1.174, 5.266, 20.861], [3.585, 5.144, 20.982], [6.841, 8.293, 17.968], [0.991, 9.124, 14.507], [6.178, 4.605, 14.46], [2.033, 1.15, 15.728], [6.879, 3.866, 17.678], [9.32, 4.014, 15.556], [4.969, 6.859, 14.204], [8.457, 1.926, 11.54], [3.237, 4.946, 18.1], [2.166, 3.801, 18.996], [6.545, 1.313, 20.673], [4.234, 2.5, 20.516], [2.98, 9.157, 16.752], [6.064, 2.152, 17.966], [9.232, 7.93, 15.235], [4.34, 10.414, 20.738], [3.019, 3.076, 15.016], [6.064, 9.714, 18.672], [0.152, 3.091, 20.617], [8.235, 3.559, 19.088], [6.855, 6.856, 19.021], [4.427, 9.262, 14.44], [10.492, 8.388, 18.867], [8.085, 5.085, 16.471], [10.202, 3.918, 17.235], [10.408, 5.486, 15.042], [3.223, 1.13, 18.183]]}, "run_times": ["melt and quench of 2 cells with the learned potential PET-MAD, 64 runs (186 atoms): 4,592 to 6,851 s each on 4 vCPUs (AMD EPYC).", "r²SCAN relaxation, 128 runs (186 atoms): 148 to 1,033 s each on 16 vCPUs (AMD EPYC, Intel Xeon).", "HSE06 single point, 4 runs (186 atoms): 611 to 1,264 s each on 16 vCPUs (AMD EPYC, Intel Xeon)."]}